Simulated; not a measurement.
{"formula": "CoIrZn6", "space_group": "Pmm2", "property": "surface energy and work function", "of": {"face": "(0 1 0)", "terminations": ["0.5 Zn (out of 2 Zn), with CoZn at 1.26 Å, 2 Zn at 2.55 Å and IrZn at 3.87 Å beneath it as cut", "1.5 Zn (out of 2 Zn), with IrZn at 1.32 Å beneath it as cut"]}, "method": {"name": "r²SCAN on a slab", "program": "dft", "known_error": "In our r²SCAN tests on four faces of Fe and Ni, work functions were 0.25 to 1.0 eV too low, and Fe's mean surface energy matched measurement; other magnets' are untested."}, "notes": ["The slab was started in the crystal's magnetic order, and no other was tried at the face.", "The surface stress is rough: in our test on one face of a metal, it went from 0.8 to 1.9 N/m with the mesh and the thickness.", "The moments are sizes, for each element's outermost atoms, however deep those lie. Each is within a sphere whose radius is about 0.4 of its atom's shortest bond, so a change in that bond at the face changes the value by that alone.", "The cut shares one plane's atoms unevenly between the two sides, and a face that ends in a whole plane can have very different values.", "The slab's two sides differ, so its energy and stress are their means, and any pair of numbers is in the order of the terminations.", "The slab is bare and stoichiometric. A learned potential (PET-OMat) chose its cut and starting positions, from which r²SCAN relaxed it, with its middle held. A reconstruction may have been missed, and no other thickness was tried.", "The values leave out spin–orbit coupling.", "The remaining notes are on the crystal's structure and ground state.", "r²SCAN puts the magnetic metals Cr, Fe and Co too low in energy beside many of their compounds, so one that has been made can seem unstable, most of all where that element is among its competing phases.", "r²SCAN can give a metal moments that are too large, or that the real one lacks, and can choose the wrong order."], "caution": "Some of these results are doubtful; see the notes after them.", "values": {"mean_surface_energy_J_per_m2": 1.44, "work_function_eV": [4.38, 3.92], "mean_tensile_surface_stress_averaged_over_directions_N_per_m": 1.7, "outer_atoms_move_out_from_slab_middle_A": [{"Zn": -0.24}, {"Zn": {"least": -0.21, "greatest": 0.01}}], "moment_within_spheres_of_topmost_atoms_μB": [{"Co": 1.83}, {"Co": 1.44}], "their_moment_within_spheres_in_the_crystal_μB": [{"Co": 1.38}, {"Co": 1.38}]}, "structure": {"cell": {"a": 4.252, "b": 5.218, "c": 4.765}, "sites": [["Co", "1a", 0, 0, 0], ["Ir", "1d", 0.5, 0.5, 0.3219], ["Zn", "1b", 0, 0.5, 0.0049], ["Zn", "1c", 0.5, 0, 0.2922], ["Zn", "2g", 0, 0.2421, 0.4995], ["Zn", "2h", 0.5, 0.2504, 0.8173]], "relaxed_in": "r²SCAN", "starting_structure": "a calculated one from the Open Quantum Materials Database", "slab": {"atoms": 32, "thickness_A": 10.4, "surface_cell": {"a": 6.39, "b": 6.39, "gamma": 96.5}}}, "ground_state": {"method": "r²SCAN", "program": "dft", "energy_above_hull_meV_per_atom": 66, "magnetic_order": "antiferromagnetic"}, "notes_on_the_results": {"notes": ["Relaxing moves Zn atoms by up to 1.5 Å, so the values are of a face that has rearranged, and may no longer end as it was cut.", "The cut breaks 34.5 Zn–Zn (2.53 to 2.82 Å), 19.7 Co–Zn (2.61 to 2.70 Å) and 9.9 Ir–Zn (2.61 to 2.65 Å) bonds per nm², for the two new faces together.", "Another cut of this face gives 1.43 J/m², as the mean of its two sides."]}, "run_times": {"this_property": ["The learned potential PET-OMat, first guess at the structure, which DFT may not use (16 atoms): 11 s on 4 vCPUs (Intel Xeon).", "The learned potential PET-OMat, screening and relaxations of candidate slabs, 3 runs (at most 96 atoms): from 29 s (1 face) to 2.9 min (12 faces) on 16 vCPUs, summing to 4.0 min.", "r²SCAN relaxation in a fixed cell, 4 runs (spin-polarised, cell with vacuum): from 3.2 min (48 atoms, 35 k-points, 5 steps) to 8.2 min (48 atoms, 28 k-points, 5 steps) on 16 vCPUs (Intel Xeon), summing to 21 min.", "r²SCAN single point, 7 runs (spin-polarised): from 50 s (16 atoms, 1,053 k-points) to 6.0 min (48 atoms, 66 k-points, cell with vacuum) on 16 vCPUs, summing to 18 min.", "Together these used 12 vCPU-hours.", "These runs were for 4 cuts of its faces together."]}}